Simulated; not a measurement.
{"material": "amorphous Y₂O₃", "defect": "Cu in place of Y", "method": "These results are calculated by density functional theory, in the hybrid HSE06 unless a key names another functional. The film is modelled by 6 periodic cells, with no surface, which were chosen from 12 for a low energy and a wide gap. First the learned potential PET-MAD-S 1.6 quenched them from the melt at about 600 K/ps, with springs to keep hot anions from pairing. r²SCAN then aged each by keeping whichever of over 100 local disturbances lowered it, and r²SCAN+rVV10 relaxed it to zero stress. Plain r²SCAN then relaxed its atoms once more. Each site is a random Y atom of a cell. The film only relaxes about the defect, and isn't melted or annealed with it, so an impurity that was there during growth may be bonded otherwise. Our plane-wave PAW DFT code relaxed each charge at fixed volume and spin, first in r²SCAN (500 eV) from distorted starts and from the neighbouring charges' structures, and then in HSE06 (450 eV) from the best of those, at the k-point (¼, ¼, ¼), with Γ too for the band edges. Spin–orbit coupling and zero-point motion are left out. Charged cells have Kumagai and Oba's correction, and vertical levels that of Gake et al., both in our own code, with the film's dielectric constants from perturbation theory in r²SCAN, at Γ in one to three of its cells.", "known_error": "In our tests, mostly on vacancies, H and main-group guests in oxides and nitrides, a site's thermodynamic level in HSE06 moved by 0.05 eV in VASP at the same structures (root mean square), by 0.2 in a cell four times as large, and by 0.2 with 60% more starts, which moved a mean of six sites by 0.1. Most hardly moved, and a few by 1 eV or more. Those starts moved HSE06's vertical levels by 0.4 eV, and formation energies in both HSE06 and r²SCAN by 0.2, apart from two sites in Si₃N₄. Where we compared them, HSE06's gaps of such cells lay from about 1.5 eV under measured ones (SiO₂ and AlN) to about 1 over (Nb₂O₅), so whether a level near an edge is in a real film's gap isn't settled.", "check_against_measurements": "In HSE06, eleven vertical levels in amorphous oxides were 0.9 eV from measured absorption, photoemission and detrapping energies (root mean square), which misses our bar of 0.6, though an absorption also has the attraction that these leave out. The error in a change was 1.2 eV, against 2.1 for predicting none. HSE06's thermodynamic levels in two silicate glasses failed against redox potentials in melts: under 80% of pairs were in order, and changes were worse than predicting none. A melt compensates each charge and these cells don't, and the errors follow the defect's charge, by about 1 eV for each unit.", "definitions": "A level is the Fermi level at which two relaxed charges are equal in energy, whatever barrier lies between them. A vertical level keeps the atoms of its first charge, and has no attraction between electron and hole. Each method's edges are its own highest filled and lowest empty levels of the same cell with nothing added. They can be tail states, and they and the film's own traps can lie on the miscoordinated atoms that a fast quench leaves. U is the level at which a charge gains an electron less that at which it loses one. It is given only at sites where every carrier is on or beside the defect, and the spin on the Cu changes in both steps with no bond between anions made or broken, so its mean needn't be the difference of the mean levels. A carrier counts as spread if under about half of it lies in a sphere of 15 atoms' volume. So small a cell can't hold a shallow, hydrogen-like state. A state with no unpaired electron is spin-restricted. Each method has its own state of each charge, which is the lowest that it found, except that one with a spread carrier has to be 0.7 eV lower to count, and one with a carrier trapped elsewhere 0.5 eV. Charges that weren't tried can be lower, as the film itself can trap further carriers. A bond is any contact within 0.45 Å of the covalent radii's sum that no third atom bridges at over 80°. Formation energies have the Fermi level at the method's own valence edge, and exchange atoms with fcc Cu and hcp Y. They leave out what the glass itself gained, where undoing the defect shows a gain. If the Cu held all the change, its formal valence would be the charge plus 3. An atom's spin or share is that in its Voronoi cell.", "charges_tried": ["+1", "0", "−1", "−2"], "site": "5 of 6", "place_angstrom": [2.66, 2.59, 10.25], "bonds_of_the_Y_that_was_there_in_r2scan": "O at 2.13, O at 2.24, O at 2.24, O at 2.38, O at 2.53, O at 2.70, O at 2.82 Å", "the_host_cells_atoms_by_number_of_bonds_in_r2scan": {"O": {"3": 5, "4": 52, "5": 5, "6": 1}, "Y": {"5": 7, "6": 26, "7": 9}}, "structure_before_relaxing_made_from_the_r2scan_host": {"lattice_angstrom": [[11.606, -0.071, -0.115], [-0.07, 11.748, 0.019], [-0.113, 0.019, 11.492]], "positions_angstrom": {"O1": [10.02, 11.46, 0.29], "O2": [5.83, 6.68, 4.53], "O3": [5.12, 6.99, 0.14], "O4": [5.86, 2.16, 5.34], "O5": [7.75, 8.79, 0.05], "O6": [5.95, 8.96, 6.65], "O7": [10.16, 11.5, 8.87], "O8": [7.33, 9.49, 8.81], "O9": [3.07, 3.75, 8.38], "O10": [5.1, 6.6, 9.06], "O11": [9.35, 2.87, 2.49], "O12": [8.07, 8.99, 4.51], "O13": [7.64, 5.45, 11.16], "O14": [9.3, 3.18, 8.11], "O15": [1.24, 4.76, 2.59], "O16": [7.51, 0.63, 9.1], "O17": [7.93, 6.79, 2.24], "O18": [1.16, 11.25, 11.47], "O19": [6.03, 9.17, 2.44], "O20": [0.23, 3.73, 6.17], "O21": [3.71, 4.1, 11.32], "O22": [0.75, 6.33, 7.71], "O23": [4.55, 1.02, 8.85], "O24": [3.56, 6.6, 2.32], "O25": [1.36, 7.39, 4.32], "O26": [1.28, 2.33, 0.4], "O27": [5.48, 4.69, 6.63], "O28": [10.47, 6.17, 4.54], "O29": [8.05, 6.95, 6.63], "O30": [3.5, 7.1, 6.79], "O31": [1.9, 6.81, 10.3], "O32": [2.93, 2.12, 5.91], "O33": [4.46, 9.83, 8.83], "O34": [0.55, 2.98, 9.22], "O35": [1.55, 0.53, 8.9], "O36": [5.76, 4.65, 2.21], "O37": [11.71, 2.28, 3.41], "O38": [7.71, 11.38, 6.36], "O39": [3.32, 11.13, 2.91], "O40": [9.93, 2.49, 11.21], "O41": [8.01, 4.54, 4.17], "O42": [1.34, 8.44, 1.75], "O43": [7.36, 2.76, 0.34], "O44": [10.38, 8.77, 10.64], "O45": [3.64, 4.59, 4.29], "O46": [10.52, 8.72, 7.36], "O47": [6.99, 11.58, 0.38], "O48": [9.33, 1.84, 5.33], "O49": [1.23, 9.65, 5.9], "O50": [4.47, 11.13, 6.07], "O51": [4.02, 9.57, 11.51], "O52": [10.23, 5.37, 1.35], "O53": [5.89, 11.7, 3.49], "O54": [3.1, 2.28, 2.96], "O55": [11.45, 0.51, 6.31], "O56": [3.75, 8.88, 4.64], "O57": [10.14, 8.36, 1.98], "O58": [1.7, 9.36, 8.74], "O59": [6.21, 3.4, 9.33], "O60": [-1.37, 5.92, 9.82], "O61": [0.49, 11.15, 2.89], "O62": [3.98, 0.79, 0.1], "O63": [8.89, 11.62, 3.09], "Y64": [11.05, 4.48, 8.16], "Y65": [1.29, 2.04, 7.31], "Y66": [5.9, 6.76, 6.98], "Y67": [10.87, 0.44, 4.15], "Y68": [3.0, 7.7, 0.5], "Y69": [3.5, 4.34, 1.99], "Y70": [5.75, 9.66, 4.62], "Y71": [9.14, 1.1, 7.5], "Y72": [5.92, 11.11, 7.82], "Y73": [2.93, 10.94, 10.0], "Y74": [8.73, 1.19, 1.16], "Y75": [5.09, 10.95, 1.5], "Y76": [8.31, 9.07, 6.86], "Y77": [11.31, 3.44, 1.38], "Y78": [1.81, 3.44, 4.46], "Y79": [5.71, 8.55, 10.22], "Y80": [5.97, 1.46, 10.52], "Y81": [1.9, 9.57, 3.72], "Y82": [8.55, 10.51, 10.28], "Y83": [10.03, 3.69, 4.56], "Y84": [9.22, 7.06, 0.11], "Y85": [4.16, 0.9, 4.5], "Y86": [3.44, 6.72, 4.57], "Y87": [11.41, 0.99, 10.36], "Y88": [11.44, 9.84, 0.88], "Y89": [5.53, 5.09, 10.64], "Y90": [0.03, 6.72, 2.7], "Y91": [8.31, 6.74, 4.47], "Y92": [8.25, 9.46, 2.32], "Y93": [2.88, 5.96, 8.52], "Y94": [5.84, 4.29, 4.56], "Y95": [0.21, 10.6, 7.73], "Y96": [4.86, 2.85, 7.46], "Y97": [8.44, 3.7, 10.05], "Y98": [0.1, 7.53, 6.05], "Y99": [5.78, 7.0, 2.2], "Y100": [7.98, 4.49, 1.81], "Y101": [2.11, 0.73, 1.7], "Y102": [7.55, 0.89, 4.58], "Y103": [3.33, 9.3, 6.91], "Y104": [0.04, 7.68, 9.42], "Cu105": [2.66, 2.59, 10.25]}}, "gap_in_hse06_ev": 5.01, "gap_in_r2scan_ev": 3.98, "levels": [{"charges": "+1/0", "above_valence_edge_in_hse06_ev": 0.87, "below_conduction_edge_in_hse06_ev": 4.14, "above_valence_edge_in_r2scan_ev": 0.09, "notes_on_hse06": ["Here a carrier lies mainly on the film's atoms beyond the defect's first neighbours at charge +1, in a trap that the film has anyway or that the defect made."]}, {"charges": "0/−1", "above_valence_edge_in_hse06_ev": 1.16, "below_conduction_edge_in_hse06_ev": 3.85, "above_valence_edge_in_r2scan_ev": 0.89}, {"charges": "−1/−2", "above_valence_edge_in_hse06_ev": 3.27, "below_conduction_edge_in_hse06_ev": 1.74, "above_valence_edge_in_r2scan_ev": 2.44}], "vertical_levels": [{"from_charge": "0", "to_charge": "−1", "above_valence_edge_in_hse06_ev": 2.42, "below_conduction_edge_in_hse06_ev": 2.59}, {"from_charge": "−1", "to_charge": "0", "above_valence_edge_in_hse06_ev": 0.0, "below_conduction_edge_in_hse06_ev": 5.01, "notes_on_hse06": ["Here it lies within the valence band."]}, {"from_charge": "−1", "to_charge": "−2", "above_valence_edge_in_hse06_ev": 4.76, "below_conduction_edge_in_hse06_ev": 0.25}, {"from_charge": "−2", "to_charge": "−1", "above_valence_edge_in_hse06_ev": 1.55, "below_conduction_edge_in_hse06_ev": 3.46}], "u_by_charge_in_hse06_ev": {"−1": 2.11}, "states_in_hse06": [{"charge": "+1", "unpaired_electrons": 1, "carriers": "some trapped elsewhere in the film", "lowest_of_the_charges_tried_at_fermi_levels": "below 0.87 eV", "formation_energy_in_r2scan_ev": 7.32, "correction_included_in_hse06_ev": 0.04, "bonds_of_the_added_Cu": "O at 1.81, O at 1.85, O at 1.87, O at 1.88 Å", "atoms_with_most_spin": [{"atom": "O58", "spin": 0.76, "from_the_added_atom_angstrom": 5.8, "bonds": "Y at 2.35, Y at 2.38, Y at 2.51, Y at 2.83, Y at 2.98 Å"}, {"atom": "O49", "spin": 0.18, "from_the_added_atom_angstrom": 7.1, "bonds": "Y at 2.27, Y at 2.34, Y at 2.37, Y at 2.37 Å"}], "other_minima": [{"uncorrected_energy_over_this_in_hse06_ev": 0.33, "unpaired_electrons": 1}, {"uncorrected_energy_over_this_in_hse06_ev": 0.48, "unpaired_electrons": 3}, {"uncorrected_energy_over_this_in_hse06_ev": 0.81, "unpaired_electrons": 3}, {"uncorrected_energy_over_this_in_hse06_ev": 1.05, "unpaired_electrons": 1, "carriers": "on or beside the defect"}, {"uncorrected_energy_over_this_in_hse06_ev": 1.72, "unpaired_electrons": 3, "carriers": "on or beside the defect"}], "unpaired_electrons_tried_in_either_method": [1, 3], "starts": {"HSE06": 6, "r²SCAN": 16}, "largest_force_ev_per_angstrom": 0.022, "relaxed_positions_of_atoms_that_moved_over_0.15_angstrom": {"O9": [3.08, 4.01, 8.76], "O14": [9.39, 3.07, 8.2], "O20": [0.25, 3.56, 6.21], "O21": [3.54, 4.12, 11.29], "O22": [0.65, 6.19, 7.7], "O26": [1.49, 2.59, 0.27], "O31": [1.76, 7.07, 10.29], "O34": [0.78, 2.88, 9.22], "O35": [1.54, 0.17, 8.72], "O55": [11.55, 0.36, 6.19], "O58": [1.6, 8.8, 8.29], "O60": [-1.45, 5.69, 9.75], "O62": [4.21, 0.7, 0.23], "Y64": [11.12, 4.31, 8.11], "Y65": [1.35, 1.81, 7.3], "Y73": [3.15, 11.26, 10.06], "Y84": [9.11, 7.1, 0.24], "Y93": [2.78, 6.23, 8.53], "Y96": [4.78, 2.89, 7.62], "Y101": [2.3, 0.8, 1.6], "Y104": [-0.25, 7.5, 9.38], "Cu105": [2.23, 3.4, 10.29]}}, {"charge": "0", "unpaired_electrons": 0, "carriers": "on or beside the defect", "lowest_of_the_charges_tried_at_fermi_levels": "above 0.87 eV and below 1.16 eV", "formation_energy_in_r2scan_ev": 7.41, "bonds_of_the_added_Cu": "O at 1.82, O at 1.85, O at 1.86, O at 1.88 Å", "other_minima": [{"uncorrected_energy_over_this_in_hse06_ev": 0.18, "unpaired_electrons": 2, "carriers": "some trapped elsewhere in the film"}], "unpaired_electrons_tried_in_either_method": [0, 2], "starts": {"HSE06": 4, "r²SCAN": 13}, "largest_force_ev_per_angstrom": 0.026, "relaxed_positions_of_atoms_that_moved_over_0.15_angstrom": {"O9": [2.99, 3.87, 8.69], "O21": [3.57, 4.05, 11.27], "O23": [4.66, 0.89, 8.8], "O26": [1.46, 2.6, 0.3], "O32": [2.97, 2.2, 6.03], "O34": [0.64, 3.08, 9.31], "O55": [11.57, 0.55, 6.22], "O62": [4.16, 0.62, 0.19], "Y73": [3.01, 11.09, 9.95], "Y96": [4.77, 2.83, 7.59], "Y101": [2.34, 0.8, 1.55], "Cu105": [2.17, 3.41, 10.3]}}, {"charge": "−1", "unpaired_electrons": 1, "carriers": "on or beside the defect", "lowest_of_the_charges_tried_at_fermi_levels": "above 1.16 eV and below 3.27 eV", "formation_energy_in_r2scan_ev": 8.3, "correction_included_in_hse06_ev": 0.15, "bonds_of_the_added_Cu": "O at 1.92, O at 1.97, O at 2.02, O at 2.02 Å", "atoms_with_most_spin": [{"atom": "Cu105", "spin": 0.7}], "unpaired_electrons_tried_in_either_method": [1], "starts": {"HSE06": 1, "r²SCAN": 12}, "largest_force_ev_per_angstrom": 0.008, "relaxed_positions_of_atoms_that_moved_over_0.15_angstrom": {"O9": [2.95, 3.82, 8.52], "O21": [3.53, 4.25, 11.29], "O23": [4.66, 0.87, 8.79], "O26": [1.33, 2.47, 0.38], "O60": [-1.34, 6.06, 9.8], "O62": [4.15, 0.61, 0.19], "Y73": [2.99, 11.08, 9.94], "Y96": [4.73, 2.84, 7.6], "Y97": [8.33, 3.56, 10.07], "Y101": [2.3, 0.78, 1.55], "Cu105": [2.11, 3.42, 10.31]}}, {"charge": "−2", "unpaired_electrons": 0, "carriers": "on or beside the defect", "lowest_of_the_charges_tried_at_fermi_levels": "above 3.27 eV", "formation_energy_in_r2scan_ev": 10.74, "correction_included_in_hse06_ev": 0.52, "bonds_of_the_added_Cu": "O at 1.89, O at 1.94, O at 2.38, Y at 3.07 Å", "unpaired_electrons_tried_in_either_method": [0, 2], "starts": {"HSE06": 2, "r²SCAN": 14}, "largest_force_ev_per_angstrom": 0.028, "relaxed_positions_of_atoms_that_moved_over_0.15_angstrom": {"O9": [3.01, 3.87, 8.07], "O16": [7.57, 0.76, 9.13], "O21": [3.43, 4.51, 11.29], "O23": [4.67, 0.88, 8.76], "O26": [1.12, 2.26, 0.59], "O27": [5.66, 4.61, 6.63], "O31": [1.9, 7.01, 10.25], "O34": [0.46, 3.18, 9.31], "O37": [11.62, 2.4, 3.53], "O58": [1.73, 9.48, 8.62], "O59": [6.04, 3.37, 9.42], "O60": [-1.32, 6.16, 9.8], "O62": [4.15, 0.61, 0.19], "Y64": [10.96, 4.63, 8.2], "Y65": [1.42, 2.25, 7.5], "Y73": [2.98, 11.08, 9.93], "Y87": [11.53, 1.09, 10.38], "Y95": [0.23, 10.74, 7.67], "Y97": [8.27, 3.49, 10.04], "Y101": [2.29, 0.74, 1.56], "Y104": [0.08, 7.86, 9.37], "Cu105": [1.91, 3.76, 10.45]}}]}